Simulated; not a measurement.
{"formula": "Mg2CdSeS2", "space_group": "Cmc2_1", "property": "lattice thermal conductivity", "of": {"temperature_K": 300}, "method": {"name": "the phonons' Boltzmann equation with three-phonon, four-phonon and isotope scattering, and wave-like tunnelling between branches, on forces from r²SCAN+rVV10", "program": "The DFT code, phono3py 4.13 and FourPhonon 1.3, with our own scripts for the force constants", "known_error": "In our test of r²SCAN near 300 K on 44 crystals that are bonded in three dimensions, it lay typically 13% above single crystals' measured values and 50% above polycrystals', and one in ten was off by a factor of 2."}, "notes": ["Mg and Cd are ordered here on sites with like surroundings, over which a real sample may mix them at random. The conductivity is the ordered model's. Scattering by disorder is left out, so the disordered alloy's may be several times lower, above all where it mixes unlike masses.", "The conductivity is a mean over directions, for the perfect lattice as it is at 0 K, whether or not that survives to this temperature.", "The force constants were fitted to the forces in 118 randomly displaced supercells, with Born charges found by perturbation theory with r²SCAN.", "The strongest bonds set the cubic forces' share, which says little of a loosely held atom.", "The carriers' medians are weighted by the heat that each mode carries, and that of the free path needn't be the product of the other two. These medians follow whichever modes still carry the heat, so more scattering can raise them.", "Branches are counted from the lowest at each wavevector.", "The phonons' mesh has 810 wavevectors, and a listed mode's share of the heat is that of all its equivalent wavevectors together. The modes nearest Γ also stand for the longer waves that the mesh misses, so their shares, and those of the lowest frequencies, depend on the mesh.", "Tunnelling between branches is in the conductivity, and is left out of the shares of the heat and of the medians.", "The grains' walls are taken to scatter every phonon. The values by axis within one grain have the bulk crystal's tunnelling.", "Wavevectors q are in the reciprocal axes of the conventional cell.", "The remaining notes are on the crystal's structure and ground state.", "The gap in r²SCAN+rVV10 is typically 20 to 30% too narrow, by our tests."], "values": {"conductivity_W_per_m_K": 6.5, "conductivity_by_axis_W_per_m_K": {"a": 5.5, "b": 6.3, "c": 7.5}, "isotopically_pure_conductivity_W_per_m_K": 6.6, "conductivity_in_100_nm_grains_W_per_m_K": 3.2, "conductivity_by_axis_within_one_100_nm_grain_W_per_m_K": {"a": 2.3, "b": 2.9, "c": 4.3}, "frequency_below_which_heat_is_carried_in_100_nm_grains_cm-1": {"50%": 61, "90%": 188}, "percent_of_heat_by_the_lowest_three_branches_in_100_nm_grains": 45, "lattice_thermal_diffusivity_mm2_per_s": 4.2, "isochoric_heat_capacity_MJ_per_m3_K": 1.54, "heat_carriers": {"median_free_path_nm": 130, "median_speed_km_per_s": 2.1, "median_lifetime_ps": 61, "percent_of_heat_capacity_that_carries_half_the_heat": 0.58}, "frequency_below_which_heat_is_carried_cm-1": {"50%": 34, "90%": 136}, "percent_of_heat_by_frequency_cm-1": {"0 to 20": 22, "20 to 40": 41, "40 to 60": 11, "60 to 80": 3, "80 to 100": 2, "100 to 120": 7, "120 to 140": 6, "140 to 160": 3, "160 to 180": 1, "180 to 200": 1, "over 200": 4}, "percent_of_heat_by_branch": {"1": 25, "2": 27, "3": 19, "4": 1, "5": 2, "6": 2, "7 to 36": 24}, "modes_that_carry_the_most_heat": [{"branch": 3, "at": "q = (0, 1/9, 0)", "equivalent_wavevectors": 2, "frequency_cm-1": 25, "speed_km_per_s": 4.6, "lifetime_ps": 180, "percent_of_heat": 3.7}, {"branch": 3, "at": "q = (1/5, 0, 0)", "equivalent_wavevectors": 2, "frequency_cm-1": 26, "speed_km_per_s": 4.7, "lifetime_ps": 140, "percent_of_heat": 3.2}, {"branch": 1, "at": "q = (0, 1/9, 0)", "equivalent_wavevectors": 2, "frequency_cm-1": 11, "speed_km_per_s": 2.1, "lifetime_ps": 640, "percent_of_heat": 2.7}, {"branch": 2, "at": "q = (1/5, 0, 0)", "equivalent_wavevectors": 2, "frequency_cm-1": 12, "speed_km_per_s": 2.1, "lifetime_ps": 540, "percent_of_heat": 2.6}, {"branch": 1, "at": "q = (1/5, 0, 0)", "equivalent_wavevectors": 2, "frequency_cm-1": 12, "speed_km_per_s": 2.2, "lifetime_ps": 490, "percent_of_heat": 2.4}, {"branch": 2, "at": "q = (0, 0, 1/9)", "equivalent_wavevectors": 2, "frequency_cm-1": 12, "speed_km_per_s": 2.1, "lifetime_ps": 440, "percent_of_heat": 2.2}, {"branch": 2, "at": "q = (1/5, 1/9, 1/9)", "equivalent_wavevectors": 8, "frequency_cm-1": 22, "speed_km_per_s": 2.5, "lifetime_ps": 110, "percent_of_heat": 2.1}, {"branch": 3, "at": "q = (1/5, 1/9, 0)", "equivalent_wavevectors": 4, "frequency_cm-1": 35, "speed_km_per_s": 4.4, "lifetime_ps": 61, "percent_of_heat": 2.1}], "heat_capacity_weighted_anharmonic_linewidth_percent_of_frequency": 1.2, "cubic_forces_at_classical_thermal_displacements_percent_of_harmonic": 22, "four_phonon_percent_of_heat_carrying_phonons_scattering": 13, "tunnelling_percent_of_conductivity": 2}, "structure": {"cell": {"a": 12.379, "b": 7.112, "c": 6.644}, "sites": [["Mg", "8b", 0.1739, 0.1601, 0], ["Cd", "4a", 0, 0.3201, 0.4829], ["Se", "4a", 0, 0.3205, 0.8823], ["S", "8b", 0.1735, 0.1604, 0.3684]], "relaxed_in": "r²SCAN+rVV10", "starting_structure": "a calculated one from the Alexandria database"}, "ground_state": {"method": "r²SCAN+rVV10", "program": "dft", "energy_above_hull_meV_per_atom": 59, "magnetic_order": "none"}, "notes_on_the_results": {"notes": ["The conductivity would be 16% higher without four-phonon scattering, and 1% lower in the relaxation-time approximation.", "Our own correction for the longest sound waves, which phono3py's mesh samples poorly, gives 15% of the conductivity.", "Tunnelling isn't calculated again for the mean values without four-phonon scattering, with one isotope of each element and in grains, but is held at 0.14 W/(m K).", "By the fitted force constants, the lowest optical mode at Γ is 51 cm⁻¹, moving the atoms mostly along b, with 57% of its kinetic energy on Cd, 26% on Se and 10% on S; and the lowest mode of the waves that double the cell, at q = (0, 0, 1/2), is 40 cm⁻¹, with 58% of its kinetic energy on Cd and 26% on Se.", "A separate calculation of its harmonic spectrum, by frozen waves, found no imaginary mode at its own wavevectors."]}, "run_times": {"this_property": ["Drawing of randomly displaced supercells: 2 s on 4 vCPUs (AMD EPYC).", "r²SCAN+rVV10 single point, 122 runs: from 11 s (36 atoms, 2×2×2 k-mesh) to 39 s (60 atoms, 12 k-points) on 16 vCPUs (AMD EPYC), summing to 40 min.", "r²SCAN DFPT permittivity and Born charges with their ground state (12 atoms, 72 k-points, further k-points of its own for the field's response): 50 s on 16 vCPUs (Intel Xeon).", "phono3py and FourPhonon, phonon Boltzmann transport with three-phonon scattering and randomly sampled four-phonon processes, after a fit of force constants to given forces (12 atoms, 810 three-phonon q-points): 4.2 min on 16 vCPUs (AMD EPYC).", "Together these used 12 vCPU-hours."]}}